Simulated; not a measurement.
{"formula": "HfGeSi", "space_group": "Cmcm", "property": "relaxed structure and formation energy", "method": {"name": "r²SCAN", "program": "dft", "known_error": "On alloys and other crystals with few anions or none in our tests, it missed measured formation enthalpies by 0.05 eV per atom and volumes by 1.5% on average. Its competing phases and elements may have used any of our builds. Put on one zero, their energies agreed within 0.13 meV per atom in nine of ten, but about one magnetic run in fifty ended in another state."}, "notes": ["A learned potential took the relaxation's first steps, and DFT finished it. No distortion of lower symmetry was looked for, except any that an order of spins or orbitals brings, so the crystal may be unstable against one.", "The values with spin–orbit coupling rest on a further run, with no atom moved. All the others leave it out.", "The hull is built from a list of measured and predicted phases of these elements, in the same method. Most of those were relaxed by a learned potential and then loosely by DFT, which in a few left the potential's cell as it was.", "In our tests the cohesive energies of 22 transition metals missed by 0.4 eV per atom on average, and a compound carries its elements' errors in proportion.", "The states at the Fermi level are averaged over about 0.1 eV.", "The formation energy is relative to hcp Hf, diamond Ge and diamond Si.", "Our list of phases has no other structure of this formula, so none was compared."], "structure": {"cell": {"a": 3.71, "b": 14.933, "c": 3.69}, "sites": [["Hf", "4c", 0, 0.11, 0.25], ["Ge", "4c", 0, 0.4406, 0.25], ["Si", "4c", 0, 0.7497, 0.25]], "relaxed_in": "r²SCAN", "before_relaxation": {"source": "a calculated one from the Alexandria database", "space_group": "Cmcm", "cell": {"a": 3.737, "b": 14.889, "c": 3.722}, "sites": [["Hf", "4c", 0, 0.1094, 0.25], ["Ge", "4c", 0, 0.439, 0.25], ["Si", "4c", 0, 0.7497, 0.25]]}}, "values": {"formation_energy_eV_per_atom": -0.511, "energy_above_hull_meV_per_atom": 61, "cohesive_energy_eV_per_atom": 5.48, "band_gap_eV": 0.0, "states_at_fermi_level_per_eV_per_atom": 0.23, "unenhanced_sommerfeld_coefficient_mJ_per_K2_per_mol_of_atoms": 0.55, "density_g_per_cm3": 9.07, "volume_Å3_per_atom": 17.04, "magnetic_order": "none", "formation_energy_with_spin_orbit_eV_per_atom": -0.509, "band_gap_with_spin_orbit_eV": 0.0, "states_at_fermi_level_with_spin_orbit_per_eV_per_atom": 0.24, "dimensions_of_bonding": 3, "is_polar": false, "nearest_neighbours_Å": {"Ge–Ge": 2.56, "Si–Si": 2.62, "Hf–Ge": 2.72}, "neighbours": {"Hf": "6 Ge (4 at 2.72 and 2 at 3.14 Å) and 4 Si at 2.79 Å", "Ge": "2 Ge at 2.56 Å and 6 Hf (4 at 2.72 and 2 at 3.14 Å)", "Si": "4 Si at 2.62 Å and 4 Hf at 2.79 Å"}, "shortest_distances_of_other_pairs_Å": {"Ge–Si": 3.39, "Hf–Hf": 3.69}, "lowest_mixture_of_other_formulas": [{"formula": "HfSi", "space_group": "Pnma", "share_of_atoms": 0.667, "formation_energy_eV_per_atom": -0.857, "structure_is_from": "the Materials Project"}, {"formula": "Ge", "share_of_atoms": 0.333}], "energy_above_that_mixture_meV_per_atom": 61}, "notes_on_the_results": {"notes": ["No lower state came from starting with parallel spins.", "Its electrons could fill whole bands, but these overlap the next by at least 1.42 eV."]}, "run_times": {"relaxation_and_ground_state": ["The learned potential PET-MAD, first guess at the structure, which DFT may not use (6 atoms): 17 s on 4 vCPUs (AMD EPYC).", "r²SCAN single point, 5 runs (6 atoms): from 6 s (320 k-points, light settings) to 16 s (896 k-points) on 4 vCPUs (AMD EPYC), summing to 51 s.", "r²SCAN relaxation (6 atoms, 384 k-points, 5 steps): 17 s on 4 vCPUs (AMD EPYC).", "r²SCAN relaxation (6 atoms, 896 k-points, 4 steps): 8 s on 16 vCPUs (AMD EPYC).", "r²SCAN single point with band energies (6 atoms, 448 k-points, bands at 351 k-points): 10 s on 16 vCPUs (AMD EPYC).", "r²SCAN single point with density of states (6 atoms, 160 k-points, 1,280-point k-mesh for the density of states): 16 s on 4 vCPUs (AMD EPYC).", "r²SCAN+SOC single point with density of states (6 atoms, 160 k-points, 1,280-point k-mesh for the density of states): 17 s on 16 vCPUs (AMD EPYC).", "Together these used 16 vCPU-minutes."]}}